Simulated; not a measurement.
{"formula": "Tb", "space_group": "P6_3/mmc", "property": "the elastic constants, and the bulk, shear and Young's moduli, in HSE06+D3", "method": {"name": "small strains in HSE06, starting from the crystal as relaxed in HSE06+D3", "program": "dft", "run_in": "HSE06+D3", "as_run": ["There are no reliable elastic constants in HSE06+D3. The change in r²SCAN's energies between the two k-meshes doesn't fit a stress that is linear in the strain, so it can't correct for the coarse k-mesh."], "in_general": "The crystal is relaxed in HSE06, with D3 dispersion if its ground state is in HSE06+D3 or has layers, chains or molecules, and strained slightly along each independent direction, in its magnetic order. Each cell's atoms are relaxed on a coarse k-mesh, and r²SCAN's change of stress on a fine one corrects for that, except in magnetic, correlated or nearly gapless insulators. The moduli are Hill's means at 0 K. The DFT code relaxes the crystal and each strained cell's atoms, and gives the stresses. Our own scripts combine them and fit the constants.", "caveats": ["Our PAW files hold the 4f electrons of Tb in the core, as those of a trivalent ion, so its 4f moments and levels are left out unless a method treats that shell by name."]}, "caution": "Some of these results are doubtful; see the notes after them.", "values": {"bulk_modulus_in_HSE06+D3_in_GPa": null, "shear_modulus_in_HSE06+D3_in_GPa": null, "Young's_modulus_in_HSE06+D3_in_GPa": null}, "structure": {"cell": {"a": 3.562, "c": 5.685}, "sites": [["Tb", "2c", "1/3", "2/3", 0.25]], "relaxed_in": "HSE06+D3", "starting_structure": "a measured one from the Crystallography Open Database"}, "notes_on_the_results": {"notes": ["There are no reliable elastic constants in HSE06+D3. The change in r²SCAN's energies between the two k-meshes doesn't fit a stress that is linear in the strain, so it can't correct for the coarse k-mesh.", "A linear fit to the stresses all the same gives, in GPa, C₁₁ = 93.4, C₁₂ = 29.3, C₁₃ = 13.9, C₃₃ = 112, C₄₄ = 31.9 (atoms relaxed under strains of about 2%, x along a and y in the plane of a and b). Hill's mean of those gives a bulk modulus of 45.8 GPa and a shear modulus of 34.8 GPa. These numbers may be far off, and don't count as results."]}, "run_times": {"this_calculation": ["r²SCAN+rVV10 relaxation in a fixed cell for the elastic constants, 6 runs (2 atoms, 7,935 k-points, spin-polarised): from 11 s (1 step) to 2.3 min (3 steps) on 16 vCPUs, summing to 4.7 min.", "HSE06+D3 relaxation in a fixed cell for the elastic constants, 5 runs (2 atoms, 847 k-points, spin-polarised): from 2.9 min to 12 min (both of those: 1 step) on 16 vCPUs, summing to 36 min.", "r²SCAN+rVV10 single point for the elastic constants, 20 runs (2 atoms, spin-polarised): from 9 s (847 k-points) to 54 s (7,935 k-points) on 4 vCPUs (AMD EPYC), summing to 9.4 min.", "r²SCAN+rVV10 single point for the elastic constants, 2 runs (2 atoms, 7,935 k-points, spin-polarised): 49 to 55 s each on 16 vCPUs (AMD EPYC).", "HSE06+D3 single point for the elastic constants, 3 runs (2 atoms, 1,176 k-points, spin-polarised): 4.0 to 11 min each on 16 vCPUs, summing to 24 min.", "HSE06+D3 single point for the elastic constants, unfinished (2 atoms, 1,176 k-points, spin-polarised): 5.0 h on 16 vCPUs (Intel Xeon).", "Together these used 98 vCPU-hours."]}}